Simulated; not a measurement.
{"formula": "RuRh5Ga6", "space_group": "Immm", "property": "orbital make-up of the electronic states", "method": {"name": "r²SCAN, with Löwdin's projections of the states", "program": "our DFT code", "known_error": "In our tests on 61 crystals, our DFT code and VASP agreed within 0.05 eV on a centre and 1 point on a share nine times in ten, but another choice of orbitals often changes a share by 10 to 60% of itself, and typically moves a centre by 0.1 eV, or by 0.3 for an early metal's d and 0.7 for a metal's p."}, "notes": ["Our DFT code projects the states on free atoms' orbitals, made orthogonal by Löwdin's method, and our own script averages over energy, so counts and shares are approximate.", "A shell's centre is the mean energy of the middle 80% of its filled states, over all its element's atoms, and its marks are the means around their 10% and 90% points. Its count includes its share of the bonds, so a formally empty shell has one too.", "Energies are from the Fermi level, and states are counted down to −12 eV, or −17 for Ga 4s and Ga 4p. A shell may have gaps between its marks, so its centre is a mean and needn't be a level. Weight in a distant band can pull a mark far out, and the centre too.", "Densities of states are of both spins, and are converged to about 5%, except beside narrow peaks and in dips. Those at the Fermi level are averaged over about 0.1 eV, so beside a steep edge they take in its tail.", "The rest of the states lies in shells that aren't named, such as most elements' outer s, or in no orbital, as between the atoms. Most metals' empty p shells aren't projected on, so their neighbours' counts and shares take in part of that weight."], "structure": {"cell": {"a": 4.238, "b": 6.008, "c": 12.717}, "sites": [["Ru", "2a", 0, 0, 0], ["Rh", "2d", 0.5, 0, 0.5], ["Rh", "4i", 0, 0, 0.3334], ["Rh", "4j", 0.5, 0, 0.1697], ["Ga", "4h", 0, 0.2533, 0.5], ["Ga", "8l", 0, 0.2483, 0.1654]], "relaxed_in": "r²SCAN", "starting_structure": "a calculated one from the Alexandria database"}, "values": {"filled_shells": {"Ru 4d": {"electrons_per_atom": 7.6, "centre_eV": -2.59, "lower_mark_eV": -5.6, "upper_mark_eV": -1.1}, "Rh 4d": {"electrons_per_atom": 8.4, "centre_eV": -3.12, "lower_mark_eV": -5.7, "upper_mark_eV": -1.5}, "Ga 4s": {"electrons_per_atom": 1.0, "centre_eV": -8.16, "lower_mark_eV": -10.3, "upper_mark_eV": -5.0}, "Ga 4p": {"electrons_per_atom": 2.0, "centre_eV": -4.78, "lower_mark_eV": -8.8, "upper_mark_eV": -1.8}}, "states_at_the_fermi_level_per_eV_per_atom": 0.17, "mean_states_per_eV_per_atom_in_ranges_from_the_fermi_level": {"−1.5 to 0 eV": 0.42, "−0.3 to 0 eV": 0.19, "0 to 0.3 eV": 0.21, "0 to 1.5 eV": 0.43}, "shares_at_the_fermi_level_percent": {"Rh 4d": 53, "Ga 4p": 19, "Ru 4d": 13, "Ga 4s": 10, "the rest": 5}, "states_at_the_fermi_level_per_eV_per_atom_of_its_element": {"Ru 4d": 0.26, "Rh 4d": 0.21, "Ga 4s": 0.035, "Ga 4p": 0.066}}, "ground_state": {"method": "r²SCAN", "program": "our DFT code", "energy_above_hull_meV_per_atom": 0, "magnetic_order": "none"}, "notes_on_the_results": {"notes": ["Within 1.5 eV of the Fermi level the density of states, per eV and atom and averaged over about 0.1 eV, is highest (1.09) at −1.35 eV. Within 1.5 eV of the Fermi level it is lowest (0.17) at the Fermi level."]}, "run_times": {"this_property": ["Our DFT code, r²SCAN single point with density of states (12 atoms, 9×9×9 k-mesh, 16×16×16 k-mesh for the density of states): 64 s on 16 vCPUs (AMD EPYC)."]}}